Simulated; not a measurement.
{"formula": "Cs3Tb2DyS6", "space_group": "C2/m", "property": "point defect", "of": {"defect": "Dy on Tb's site"}, "method": {"name": "HSE06 supercell at one k-point, with the atoms held where r²SCAN+rVV10 left them after a search in PBEsol, and corrected for its size, with the 4f electrons of Dy held in the core, as many as Dy³⁺ has", "program": "VASP 6.6.1, with our DFT code for the band gap and the permittivities, and pydefect 0.10.1 for the correction", "known_error": "This sort of defect wasn't checked systematically, but donors' levels deeper than 0.1 eV were 0.3 eV from measured ones on average, and anion vacancies' 0.5 eV; any level at which the 4f shell of Dy gains or loses an electron is missing, and so is any charge that needs one; it binds localised holes less deeply than our study in r²SCAN, by up to 2 eV in the widest gaps."}, "notes": ["Charges from +2 to −2 were calculated, in a supercell of 48 atoms whose images lie 11.7 Å apart. There, at one mean-value k-point, away from Γ, VASP relaxed 15 defect structures with PBEsol, and then, with r²SCAN+rVV10, the best at each charge that the defect held. A relaxation stops, often at its first step in the second functional, once it is predicted to gain under 4 meV more in the first or 8 meV in the second, and that gain is counted. One that runs out of steps may have up to 50 meV left. The size correction (after Kumagai and Oba) uses a static permittivity of 8.8 to 13.4 by axis.", "VASP then ran HSE06 on three of the defect's structures and on the perfect cell, with the atoms held. Those are the states that were stable in r²SCAN or might become so, and the hybrid hasn't tested any other charge. The valence-band top is the perfect cell's highest level, moved by r²SCAN's step from its k-point to the true top, and the gap of 3.0 eV is HSE06's by our DFT code. The 4f electrons of Tb and Dy are held in the core, so any band edge, level or trapping that they would bring is left out.", "An electron that might trap itself beside it wasn't sought. This Dy has no valence electron left to give once the defect's charge is 0, so at +2 the further holes are on the host's atoms. Only the nearest neighbours are listed, so longer bonds may be left out.", "The remaining notes are on the crystal's structure and ground state.", "Tb and Dy are calculated as trivalent, with their 4f electrons held in the core, so those moments and levels are left out. Their PAW files are pslibrary's, regenerated with an added f projector that was set by agreement with VASP.", "The gap in r²SCAN+rVV10 is usually too narrow, but the 4f levels that are left out, above all Pr's and Tb's, can really lie inside a wide gap, and make the real one narrower still."], "caution": "Some of these results are doubtful; see the notes after them.", "structure": {"cell": {"a": 7.043, "b": 12.2, "c": 8.36, "beta": 106.31}, "sites": [["Cs", "2a", 0, 0, 0], ["Cs", "4g", 0, 0.3331, 0], ["Tb", "4h", 0, 0.1666, 0.5], ["Dy", "2d", 0, 0.5, 0.5], ["S", "4i", 0.2291, 0, 0.6835], ["S", "8j", 0.2271, 0.334, 0.6833]], "relaxed_in": "r²SCAN+rVV10", "starting_structure": "a calculated one from the Alexandria database"}, "values": {"host_band_gap_eV": 2.99, "stable_charges": [2, 0], "transition_levels": [{"charges": "+2/0", "above_valence_band_eV": 0.04, "below_conduction_band_eV": 2.95}]}, "ground_state": {"method": "r²SCAN+rVV10", "program": "our DFT code", "energy_above_hull_meV_per_atom": 3, "magnetic_order_without_4f_moments": "none"}, "notes_on_the_results": {"notes": ["As the Fermi level rises through the gap, the defect's charge goes from +2 to 0. (+2/0) lies 0.04 eV above the valence-band top and 2.95 eV below the conduction-band bottom. It takes more than one electron at once (negative U), and there the charge +1 lies 0.27 eV higher. No negative state was found to be stable in the gap.", "Counting from the valence-band top, the study from r²SCAN+rVV10's energies, in the same gap, has (+1/0) at 0.04 eV. That study's energy at a charge of +1 isn't plain r²SCAN's, whose self-interaction tends to spread a carrier. The trapped hole's energy is taken from its orbital, as calculated in the same structure without that carrier.", "At a charge of 0, it has 6 S at 2.76 Å, where Tb had 6 S at 2.77 Å. At a charge of +2, it has 6 S at 2.59 to 2.77 Å, where Tb had 6 S at 2.77 Å, and lies 0.5 Å off the site, and 2 S atoms have moved 0.8 Å off their sites, and two S have formed a bond of 2.15 Å.", "That near the valence-band top, and at so high a charge, (+2/0) may not lie in the gap at all, given the error of the correction for the cell's size.", "HSE06 often makes so wide a gap too narrow, by a few tenths of an eV or, in the widest, by over 2 eV, so levels may lie further from one edge or both than is given, and one just inside the true gap may be missed."]}, "run_times": {"this_property": ["Our DFT code, r²SCAN single point, 2 runs (12 atoms): 14 s (30 k-points) and 31 s (108 k-points) on 4 vCPUs (Intel Xeon).", "Our DFT code, r²SCAN single point with band energies, 2 runs (12 atoms, 30 k-points): 10 s (bands at 51 k-points) and 17 s (bands at 77 k-points) on 16 vCPUs (Intel Xeon).", "Our DFT code, r²SCAN single point with band energies, 2 runs (12 atoms): 23 s (4×4×4 k-mesh, bands at 4 k-points) and 28 s (30 k-points, bands at 36 k-points) on 4 vCPUs (Intel Xeon).", "Our DFT code, HSE06 single point with band energies (12 atoms, 30 k-points, bands at 3 k-points): 3.1 min on 16 vCPUs (Intel Xeon).", "Our DFT code, r²SCAN DFPT Γ-point phonons, permittivity and Born charges with their ground state (12 atoms, 48 k-points, 4×4×4 k-mesh for the field's response in a reduced basis, 288-point k-mesh for the sum of the electric susceptibility): 9.8 min on 16 vCPUs (Intel Xeon).", "pydefect, finite-size charge corrections, 19 runs: 1 to 2 s each on 4 vCPUs (AMD EPYC), summing to 25 s.", "Its runs, timed or not, include those on the perfect crystal, and the semilocal search for the defect's structures."]}}